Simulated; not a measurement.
{"formula": "MnV2TeO7", "space_group": "P-1", "property": "relaxed structure and formation energy", "method": {"name": "r²SCAN+U (U = 1.7 eV on Mn and 1 eV on V)", "program": "dft", "known_error": "On oxides and halides with a U in our tests, it missed measured formation enthalpies by 0.03 eV per atom and volumes by 1% on average. Its competing phases and elements may have used any of our builds. Put on one zero, their energies agreed within 0.13 meV per atom in nine of ten, but about one magnetic run in fifty ended in another state."}, "notes": ["A learned potential took the relaxation's first steps, and DFT finished it. No distortion of lower symmetry was looked for, except any that an order of spins or orbitals brings, so the crystal may be unstable against one.", "The values with spin–orbit coupling rest on a further run, with no atom moved and the spins started along c. All the others leave it out.", "The hull is built from a list of measured and predicted phases of these elements, in the same method. Most of those were relaxed by a learned potential and then loosely by DFT, which in a few left the potential's cell as it was.", "The energies of the metals with a U, and of O₂, F₂ and Cl₂, each have a shift that is fitted to measured formation enthalpies.", "A label such as V1 counts that element's sites, in the structure's order.", "The formation energy is relative to Mn's fitted energy, V's fitted energy, trigonal Te and O₂'s fitted energy.", "Our list of phases has no other structure of this formula, so none was compared.", "In our tests on oxides, the gap in r²SCAN with a U missed measured ones by 0.5 eV on average, and was about as often too wide as too narrow.", "r²SCAN+U can choose the wrong magnetic order, or give one to a crystal that really has none."], "caution": "Some of these results are doubtful; see the notes after them.", "values": {"formation_energy_eV_per_atom": -2.098, "energy_above_hull_meV_per_atom": 0, "band_gap_eV": 1.38, "gap_is_direct": false, "least_direct_gap_eV": 1.43, "density_g_per_cm3": 4.56, "volume_Å3_per_atom": 13.13, "magnetic_order": "ferromagnetic", "kind_of_order_is_decided_in_this_method": true, "net_moment_μB_per_formula_unit": 7.0, "formation_energy_with_spin_orbit_eV_per_atom": -2.093, "band_gap_with_spin_orbit_eV": 1.37, "dimensions_of_bonding": 3, "is_polar": false, "nearest_neighbours_Å": {"V–O": 1.65, "Te–O": 1.87, "Mn–O": 2.08}, "neighbours": {"Mn": "6 O at 2.08 to 2.25 Å", "V1": "5 O (1 at 1.65 and 4 at 1.93 to 1.97 Å)", "V2": "6 O (1 at 1.69 and 5 at 1.95 to 2.12 Å) [VO₆ octahedron, uneven bonds, angles 75 to 106°]", "Te": "4 O (3 at 1.87 to 1.95 and 1 at 2.34 Å)", "O1": "1 V at 1.65 Å and 1 Mn at 2.09 Å (V–O–Mn 126°)", "O2, O5 and O7": "1 V at 1.93 to 2.12 Å, 1 Te at 1.87 to 1.95 Å and 1 Mn at 2.13 to 2.25 Å", "O3": "3 V (1 at 1.93 and 2 at 1.96 Å)", "O4": "1 V at 1.69 Å and 2 Mn at 2.08 and 2.24 Å", "O6": "3 V (1 at 1.96, 1 at 1.97 and 1 at 2.10 Å) and 1 Te at 2.34 Å"}, "shortest_distances_of_other_pairs_Å": {"V–V": 2.96, "Mn–V": 3.13, "Mn–Mn": 3.36}, "lowest_mixture_of_other_formulas": [{"formula": "Mn2V2O7", "space_group": "C2/m", "share_of_atoms": 0.5, "formation_energy_eV_per_atom": -2.33}, {"formula": "VO(TeO3)", "space_group": "P2_1/c", "share_of_atoms": 0.409, "formation_energy_eV_per_atom": -1.838, "structure_is_from": "the Materials Project"}, {"formula": "VO2", "space_group": "P2_1/c", "share_of_atoms": 0.068, "formation_energy_eV_per_atom": -2.465, "structure_is_from": "our own calculations"}, {"formula": "Te", "share_of_atoms": 0.023}], "energy_above_that_mixture_meV_per_atom": -13}, "measured": ["Measured at 295 K: a = 6.712 Å, b = 6.892 Å, c = 7.855 Å, α = 94.27°, β = 114.47° and γ = 114.79° (Feger and Kolis, Acta Crystallographica C, 1998; COD 2007587). The relaxed volume is 0.9% larger. In the measured cell, the relaxed fractional coordinates put every atom within 0.08 Å of its measured place.", "Measured: volume 13.02 Å³/atom (295 K, diffraction)."], "structure": {"cell": {"a": 6.71, "b": 6.906, "c": 7.843, "alpha": 94.22, "beta": 113.66, "gamma": 114.83}, "sites": [["Mn", "2i", 0.0573, 0.4322, 0.3213], ["V", "2i", 0.0081, 0.0671, 0.8268], ["V", "2i", 0.4737, 0.6129, 0.8306], ["Te", "2i", 0.4452, 0.8088, 0.2143], ["O", "2i", 0.0529, 0.1317, 0.3474], ["O", "2i", 0.1542, 0.7568, 0.2463], ["O", "2i", 0.2345, 0.0911, 0.0852], ["O", "2i", 0.2509, 0.595, 0.6173], ["O", "2i", 0.2888, 0.7251, 0.9417], ["O", "2i", 0.3224, 0.3181, 0.8667], ["O", "2i", 0.3538, 0.5147, 0.2457]], "relaxed_in": "r²SCAN+U (U = 1.7 eV on Mn and 1 eV on V)", "before_relaxation": {"source": "a measured one from the Crystallography Open Database", "space_group": "P-1", "cell": {"a": 6.712, "b": 6.892, "c": 7.855, "alpha": 94.27, "beta": 114.47, "gamma": 114.79}, "sites": [["Mn", "2i", 0.0629, 0.436, 0.3152], ["V", "2i", 0.0021, 0.0668, 0.8261], ["V", "2i", 0.4714, 0.6135, 0.8314], ["Te", "2i", 0.4529, 0.8112, 0.2169], ["O", "2i", 0.0645, 0.1319, 0.3508], ["O", "2i", 0.1668, 0.7619, 0.2507], ["O", "2i", 0.2381, 0.0902, 0.0845], ["O", "2i", 0.2549, 0.5996, 0.6174], ["O", "2i", 0.2928, 0.7272, 0.9436], ["O", "2i", 0.3151, 0.3163, 0.8637], ["O", "2i", 0.3602, 0.517, 0.2454]]}}, "notes_on_the_results": {"notes": ["Through its 6 O, Mn shares edges with 1 Mn, 1 V and 1 Te, and corners with 4 V and 1 Te. Through its 5 O, V1 shares edges with 2 V, and corners with 2 Mn, 2 V (V–O–V 137 to 145°) and 2 Te. Through its 6 O, V2 shares edges with 1 Mn, 2 V and 2 Te, and corners with 2 Mn and 2 V (V–O–V 137 to 145°). Through its 4 O, Te shares edges with 1 Mn and 2 V, and corners with 1 Mn and 2 V.", "Occupations of the d shells' natural orbitals, out of 1 for each spin, with U = 1.7 eV on Mn and 1 eV on V: Mn, majority 0.99 × 3, 0.97, 0.96 and minority 0.09, 0.08, 0.03 × 3; V1, majority 0.97, 0.36, 0.32, 0.29, 0.26 and minority 0.29, 0.24, 0.23, 0.20, 0.08; V2, majority 0.98, 0.37, 0.32, 0.28, 0.26 and minority 0.29, 0.24, 0.20, 0.17, 0.08.", "The electrons with a U may settle in several states, and this is the lowest that a search found in this cell.", "The band gap is indirect, from the zone-boundary point k = (0, 0, 0.5) to the zone-boundary point k = (−0.5, 0.5, 0.5). Both edges of the gap belong to the majority spin. The least direct gap within one spin lies at a point near k = (0.28, −0.08, 0.35). Here k is in the reciprocal axes of the conventional cell."]}, "run_times": {"relaxation_and_ground_state": ["The learned potential PET-OMat, first guess at the structure, which DFT may not use (22 atoms): 12 s on 4 vCPUs (AMD EPYC).", "r²SCAN+U single point, 4 runs (spin-polarised): from 23 s (22 atoms, 36 k-points) to 2.7 min (44 atoms, 18 k-points, light settings) on 4 vCPUs, summing to 4.5 min.", "r²SCAN+U single point, 37 runs (spin-polarised): from 6 s (22 atoms, 36 k-points) to 40 s (44 atoms, 96 k-points) on 16 vCPUs, summing to 12 min.", "r²SCAN+U single point, 2 runs (spin-polarised): 5 s (22 atoms, 192 k-points) and 7 s (88 atoms, 48 k-points) on one H100 GPU.", "r²SCAN+U search for the lowest filling of the orbitals (22 atoms, 12 k-points, spin-polarised, light settings): 14 s on 16 vCPUs (Intel Xeon).", "r²SCAN+U search for the lowest filling of the orbitals (22 atoms, 12 k-points, spin-polarised, light settings): 21 s on 4 vCPUs (Intel Xeon 6975P-C).", "r²SCAN+U relaxation (22 atoms, 36 k-points, spin-polarised, 8 steps): 6 s on one H100 GPU.", "r²SCAN+U relaxation (44 atoms, 18 k-points, spin-polarised, 5 steps): 38 s on 16 vCPUs (AMD EPYC).", "r²SCAN+U single point with band energies (22 atoms, 192 k-points, bands at 125 k-points, spin-polarised): 5 s on one H100 GPU.", "r²SCAN+U single point with band energies, 2 runs (22 atoms, spin-polarised): 19 s (3×3×3 k-mesh, bands at 20 k-points) and 76 s (192 k-points, bands at 51 k-points) on 16 vCPUs.", "r²SCAN+U+SOC single point with band energies (22 atoms, 3×3×3 k-mesh, bands at 20 k-points): 2.3 min on 16 vCPUs (Intel Xeon).", "Together these used 4.7 vCPU-hours and 22 s of an H100."]}}